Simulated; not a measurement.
{"formula": "MgZrF6", "space_group": "Fm-3m", "property": "spin–orbit splittings at the band edges", "method": {"name": "r²SCAN with spin–orbit coupling", "program": "dft", "known_error": "In our tests on 11 semiconductors with no atom heavier than tellurium, r²SCAN's split-off energies were typically 5% under the measured ones (in Carrier and Wei, arXiv:cond-mat/0403409), while its gaps are usually too narrow, and its spin splittings have had only one test against measurement (Sakano et al., arXiv:1205.3005)."}, "notes": ["The bands, and so the gap, were made self-consistent with spin–orbit coupling, with no atom moved.", "The crystal has an inversion, which with time reversal keeps every level twofold, so no band's spins are split.", "The remaining notes are on the crystal's structure and ground state.", "The gap of a halide in r²SCAN is typically 25 to 35% too narrow, by our tests."], "values": {"r²SCAN_gap_without_the_coupling_eV": 7.59, "r²SCAN_gap_with_the_coupling_eV": 7.55, "valence_top_at": "Γ", "conduction_bottom_at": "Γ", "valence_split_off_energy_eV": 0.032, "valence_spin_splitting_meV": 0, "valence_spin_splitting_coefficient_α_eV_Å": 0, "conduction_split_off_energy_eV": 0.11, "conduction_spin_splitting_meV": 0, "conduction_spin_splitting_coefficient_α_eV_Å": 0}, "structure": {"cell": {"a": 7.981}, "sites": [["Mg", "4a", 0, 0, 0], ["Zr", "4b", 0.5, 0.5, 0.5], ["F", "24e", 0.2479, 0, 0]], "relaxed_in": "r²SCAN", "starting_structure": "a calculated one from the Materials Project"}, "ground_state": {"method": "r²SCAN", "program": "dft", "energy_above_hull_meV_per_atom": 0, "magnetic_order": "none"}, "notes_on_the_results": {"notes": ["Without the coupling, the valence edge at Γ is a threefold level. With it, the edge there is fourfold, counting spins, and a twofold level lies 32 meV lower, which is the split-off energy.", "Without the coupling, the conduction edge at Γ is a threefold level. With it, the edge there is fourfold, counting spins, and a twofold level lies 105 meV higher, which is the split-off energy."]}, "run_times": {"this_property": ["r²SCAN+SOC single point with band energies (8 atoms, 4×4×4 k-mesh, with a search for the band edges over many further k-points): 7 s on 16 vCPUs (Intel Xeon)."]}}